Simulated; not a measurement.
{"formula": "Ca2BiF", "space_group": "P4/nmm", "property": "refractive index and optical absorption", "method": {"name": "r²SCAN by independent particles, moved to HSE06's gap, without excitons, local fields, phonons or spin–orbit coupling", "program": "dft", "known_error": "In our tests on 54 crystals with direct gaps over 1.2 eV, it missed the refractive index measured below the gap by 3% on average, while Abbe numbers were about a quarter too high, and absorption near the edge was often only half the measured."}, "notes": ["If p, d or f levels of Bi form a band edge, spin–orbit coupling mixes them, which can brighten a weak or forbidden transition, though not one that parity forbids, and can shrink the spread between polarisations.", "The onsets share the error of HSE06's gap. In our tests on 56 compounds of Tl, Pb or Bi, HSE06 without spin–orbit coupling missed the measured gap by 0.5 eV on average, and was usually too wide.", "The remaining notes are on the crystal's structure and ground state.", "The ground state's two gaps alone don't show whether spin–orbit coupling has inverted the bands.", "Without spin–orbit coupling, the gap in r²SCAN of a compound of Pb, Bi or Po can be far wider than the real one, as it is in PbTe and Bi₂Te₃.", "With spin–orbit coupling a gap in r²SCAN is usually too narrow, unless the bands are inverted, so it needn't be nearer the real one than the gap without."], "caution": "Some of these results are doubtful; see the notes after them.", "structure": {"origin_choice": 2, "cell": {"a": 4.678, "c": 8.857}, "sites": [["Ca", "2a", 0.75, 0.25, 0], ["Ca", "2c", 0.25, 0.25, 0.3498], ["Bi", "2c", 0.25, 0.25, 0.7162], ["F", "2c", 0.25, 0.25, 0.0825]], "relaxed_in": "r²SCAN", "starting_structure": "a calculated one from the Alexandria database"}, "values": {"refractive_index_at_long_wavelengths": 2.7, "electronic_permittivity": 7.28, "refractive_index_at_589_nm": 3.3, "refractive_index_at_589_nm_by_polarisation": {"across c": 3.47, "along c": 2.93}, "birefringence_at_long_wavelengths": 0.107, "birefringence_at_589_nm": 0.538, "abbe_number": null, "onset_of_direct_absorption_at_1_per_μm_eV": 2.06, "onset_above_band_gap_eV": 0.57, "onset_of_direct_absorption_at_10_per_μm_eV": 2.67, "direct_absorption_at_589_nm_per_μm": 3.7, "efficiency_of_an_ideal_solar_cell_0.5_μm_thick_by_direct_absorption_percent": 15.5}, "ground_state": {"method": "r²SCAN", "program": "dft", "energy_above_hull_meV_per_atom": 63, "magnetic_order": "none"}, "notes_on_the_results": {"notes": ["Every transition is moved up by 0.62 eV, which makes the least direct gap 1.70 eV, as in HSE06. The band gap in HSE06 is 1.50 eV, and without phonons nothing is absorbed between the two.", "The transition across r²SCAN's least direct gap, at Z, is forbidden or nearly so: its Kane energy 2|p|²/m is under 0.01 eV. The first transition at that point whose mean Kane energy is 1 eV or more lies 0.76 eV higher.", "Direct absorption that is under 1 per μm, but can still matter in a thick piece, begins at the least direct gap of 1.70 eV.", "Some polarisation reaches 1 per μm at 2.06 eV, and at 2.35 eV all of them do, a spread of 0.29 eV. By axis, it is first reached at 2.06 eV across c and 2.35 eV along c.", "Up to 9 eV, the mean ε₂, smoothed by 0.1 eV, has a peak of 15 at 3.9 eV.", "Light of 589 nm lies above the direct gap, so the index there is the real part of a complex one, which we haven't tested and which can change fast with the wavelength. The mean index rises by 0.2188 from 656 to 486 nm, for an Abbe number of 10.5, which doesn't count, since the crystal absorbs at or near those wavelengths.", "Sunlight (AM1.5G) offers 29.1 mA/cm² above the band gap of 1.50 eV, of which a film 500 nm thick on a mirror, with no reflection at its front, absorbs 14.2 by direct transitions. With only the radiative loss of a perfect absorber with that gap, a film's efficiency would be 15.5%.", "Spin–orbit coupling, which is left out, narrows the least direct gap by 0.59 eV, and may move the onsets by as much. The absorption at 589 nm could then be much stronger. A solar cell's efficiency could be far from this one.", "The remaining notes are on the crystal's structure and ground state.", "Another structure of this formula, one from Alexandria in space group P2_1/c, lies 49 meV per atom below the crystal."]}, "run_times": {"this_property": ["HSE06 single point with band energies (8 atoms, 72 k-points, bands at 1 k-point): 13 s on 16 vCPUs (AMD EPYC).", "r²SCAN single point with independent-particle optics (8 atoms, 100 k-points, 50-point k-mesh for the optics, 99 bands, k·p interpolation between the k-points): 32 s on 4 vCPUs (AMD EPYC).", "r²SCAN single point with independent-particle optics (8 atoms, 100 k-points, 1 k-point for the optics, 33 empty bands): 9 s on 4 vCPUs (AMD EPYC).", "Together these used 6.2 vCPU-minutes."]}}